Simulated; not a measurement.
{"subject": "A step of wet etching: the Si–O bond of Si(OH)F₂–OSiH₃, attacked in water by water, helped by H₂PO₄⁻, with 3 further water molecules", "context": "The cluster is a free molecule that stands for one site of SiO₂, with no lattice to hold it. The etchant is met in phosphate buffers. Clusters and etchants are crossed systematically, so this needn't be a workable etch, and one step's rate isn't a film's etch rate.", "cluster_smiles": "O[Si:1](F)(F)[O:2][SiH3]", "etchant_smiles": "[OH2:3].[O-]P(O)(O)=O", "numbered_atoms": "1 is the centre, 2 leaves it, and 3 or an atom like it attacks. Protons on N, O, S and halogens are free to move, so the names are of the starting forms.", "total_charge": -1, "method": {"search": "A learned potential (OrbMol-v2), with a correction for the solvent that we fitted to DFT, searched at random for the complexes, intermediates and saddles, with protons passing directly or by way of the other molecules. It kept only paths on which the named etchant breaks the named bond, though a water may bind the centre too, and which leave the cluster's other bonds whole. So an attack by another of the molecules, on another bond or on a capping group may be faster. Most of that search ran on a quicker network that we taught to copy the potential, which then refined the lowest. All structures are closed shells, so no path by way of radicals, or of the solid's own electrons and holes, was searched.", "structures_and_vibrations": "B3LYP-D4 in PySCF, in a C-PCM continuum of water with SMD's radii (but at least 2 Å for metals), then converged the lowest candidates, followed each saddle downhill to both its ends by relaxations in short steps, and gave the vibrations, by differences of its forces. Its basis is def2-SVP on H to F, and def2-TZVP on heavier atoms without the main groups' f functions, with diffuse functions on N, chalcogens and halogens. Every structure, vibration and energy here is from DFT or beyond. ", "energies": "Final energies are single points by PySCF, in the def2-TZVPD basis with density fitting, in SMD's continuum of water at 25 °C, with SMD18's radii for Br and I and at least 2 Å for each metal. Elements past Kr have def2's scalar-relativistic core potentials, and there is no other relativity, no spin–orbit coupling and no counterpoise correction. The second continuum is C-PCM, with 1.2 times the van der Waals radii (1.32 Å for H, and at least 2.4 Å for metals) and no surface tensions. The values in a vacuum are on the same structures. There most ions with two or more negative charges don't bind their last electrons, which only the basis holds in. CCSD(T) is a composite estimate of its basis limit in a vacuum, with ωB97M-V's solvation energy added: Hartree–Fock in quadruple zeta, MP2's correlation extrapolated from triple and quadruple zeta (both by PySCF), and Psi4's DLPNO-CCSD(T) less its local MP2 in triple zeta, with its normal cut-offs, but for a tight one on pairs and looser ones on triples. The bases are jun-cc-pV(n+d)Z for H, B to F and Al to Cl, cc-pwCVnZ for the d block, and aug-cc-pwCVnZ less its highest diffuse shell for the heavier p block, with core potentials from Cu on. The d block's outer cores and the heavier p block's d shells are correlated, and other cores are frozen. On 14 small reactions of ours, the local approximation was 0.014 eV (0.6% of their mean size) from canonical CCSD(T) on average, and at most 0.04 eV (3%), and bound every complex a little too weakly.", "charges_and_bond_orders": "Charges, Wiberg's bond orders (both in intrinsic atomic orbitals) and frontier levels are ωB97M-V's in SMD. Atoms are numbered by their lines in that point's own structure, and angles are in degrees.", "free_energies": "A free energy adds to each method's energy the zero-point and thermal terms of a rigid rotor and harmonic oscillator, with Grimme's free-rotor entropy for soft modes, at 1 mol/L. Each state is the lowest arrangement that was found for it, with no symmetry number or entropy of conformers, so values are for one bond. Changes of conformer and of hydrogen bonds, the moves of protons away from an intermediate's centre or within the reactants' and products' complexes, and a metal's uptake of water are all taken to be fast.", "barriers_and_rates": "The barrier is the largest rise in free energy along the path, from the separate reactants, their complex, or any intermediate that is reached before that rise's top. B3LYP-D4, with estimated thermal terms, judges which minima off the path are so reached. But where such a minimum seemed deep enough to raise the barrier, and its way in lay within about 30 kJ/mol of that top, ωB97M-V at 25 °C settles it for all methods. Every method's barrier is along the path that is lowest by ωB97M-V, which needn't be its own lowest. Rates are Eyring's, with no tunnelling or recrossing. The continuum is that of pure water at 25 °C at every temperature, which is a rough stand-in for a hot or concentrated bath, and its own entropy is counted in the energy. Bringing molecules together costs a gas's entropy here, so a barrier from the separate reactants probably grows too fast with temperature, by roughly 15 kJ/mol in 100 K, and these rates give no reliable activation energy."}, "known_errors": "These calculations missed their check against measurements, in every method. On 31 measured rates of molecules in water, ωB97M-V's barriers are 13 kJ/mol (17%) off on average, which is over a hundredfold in rate. It orders 49 of 53 clearly different pairs of molecules' rates rightly, but its differences are about as far off as the measured ones are large. Against 19 etch rates of Si, Ge and their compounds, each taken as one site's barrier, it's 27 kJ/mol (30%) off, and orders only 16 of 21 clear pairs rightly, so it doesn't predict selectivities. Its 22 activation energies are 30 kJ/mol (51%) too low on average. No molecule tested an oxidation, fluoride's attack on Si, or any bond of Si or Ge but Si–O, and nothing tested HfO₂, ZrO₂, a low-k film or any III–V compound but AlN. For Si–O bonds, ωB97M-V's barriers are 13 kJ/mol (19%) too high on average for four methylsiloxanes with H₃O⁺ and OH⁻, but 30 (30%) too low against six etch rates of silica. Water's own path also runs in such a bath, so a barrier above water's doesn't mean that this etchant slows the step. In our own tests, three new searches in place of the one, with an earlier and less thorough way of following them up, moved 102 barriers by 4 kJ/mol (6%) on average, 13 of them by over 10, and by at most 26. Converging and vibrating the structures again in a triple-zeta basis on every atom moved 21 smaller cases' barriers by 1.2 kJ/mol (1.4%) on average, and by at most 4. The forces leave out the grid's response. Adding it, on a finer grid, moved 34 structures' free energies by 0.3 kJ/mol on average (0.4% of a typical barrier), and by at most 3.", "separate_reactants": {"about": "The zero of every level is the cluster alone at 1 mol/L, and the etchant together with its waters at 1 mol/L, each in the continuum.", "cluster": {"centre": "Si2", "centre's_charge": 2.09, "centre's_neighbours": [{"atoms": "Si2–O5", "group": "O(Si), which leaves", "length_ang": 1.585, "bond_order": 0.78, "charge": -1.02, "hydrogen_bonds_accepted": 0}, {"atoms": "Si2–O1", "group": "OH", "length_ang": 1.609, "bond_order": 0.79, "charge": -0.91, "hydrogen_bonds_accepted": 0, "angle_from_the_leaving_atom": 111}, {"atoms": "Si2–F3", "group": "F", "length_ang": 1.598, "bond_order": 0.64, "charge": -0.58, "hydrogen_bonds_accepted": 0, "angle_from_the_leaving_atom": 110}, {"atoms": "Si2–F4", "group": "F", "length_ang": 1.598, "bond_order": 0.64, "charge": -0.58, "hydrogen_bonds_accepted": 0, "angle_from_the_leaving_atom": 110}], "highest_filled_eV": -11.554, "lowest_empty_eV": 0.622, "imaginary_modes_counted_as_real_per_cm": ["61i"]}, "etchant_with_its_waters": {"molecules": "H₂PO₄⁻ + 4 H₂O", "highest_filled_eV": -10.223}}, "mechanism": "associative: the centre takes a new group, and the bond breaks afterwards", "lowest_path_found": [{"point": "the reactants' complex", "molecules": "Si₂H₄O₂F₂ + H₂PO₄⁻ + 4 H₂O", "free_energy_at_25_C_kJ_per_mol": {"ωB97M-V": 5.8, "PBE0-D3(BJ)": 0.5, "r²SCAN-D4": -1.2, "LC-ωPBE-D3(BJ)": 4.0, "ωB97M-V in C-PCM": 5.1}, "energy_without_thermal_terms_by_ωB97M-V_kJ_per_mol": -50.3, "centre": "Si2", "centre's_charge": 2.06, "centre's_neighbours": [{"atoms": "Si2–O5", "group": "O(Si), which leaves", "length_ang": 1.594, "bond_order": 0.77, "charge": -1.02, "hydrogen_bonds_accepted": 0}, {"atoms": "Si2–O1", "group": "OH", "length_ang": 1.598, "bond_order": 0.83, "charge": -0.93, "hydrogen_bonds_accepted": 1, "angle_from_the_leaving_atom": 117}, {"atoms": "Si2–F3", "group": "F", "length_ang": 1.605, "bond_order": 0.63, "charge": -0.57, "hydrogen_bonds_accepted": 0, "angle_from_the_leaving_atom": 109}, {"atoms": "Si2–F4", "group": "F", "length_ang": 1.6, "bond_order": 0.64, "charge": -0.58, "hydrogen_bonds_accepted": 0, "angle_from_the_leaving_atom": 107}]}, {"point": "saddle 1", "what": "Between the two ends of its descents, Si2–O13 forms.", "unstable_mode_per_cm": "164i", "that_mode_mostly_changes": ["Si2–O13"], "free_energy_at_25_C_kJ_per_mol": {"ωB97M-V": 24.8, "PBE0-D3(BJ)": 26.2, "r²SCAN-D4": 21.5, "LC-ωPBE-D3(BJ)": 26.3, "ωB97M-V in C-PCM": 21.4}, "energy_without_thermal_terms_by_ωB97M-V_kJ_per_mol": -36.6, "centre": "Si2", "centre's_charge": 2.0, "centre's_neighbours": [{"atoms": "Si2–O5", "group": "O(Si), which leaves", "length_ang": 1.621, "bond_order": 0.72, "charge": -1.02, "hydrogen_bonds_accepted": 0}, {"atoms": "Si2–O1", "group": "OH", "length_ang": 1.626, "bond_order": 0.78, "charge": -0.9, "hydrogen_bonds_accepted": 1, "angle_from_the_leaving_atom": 122}, {"atoms": "Si2–F3", "group": "F", "length_ang": 1.611, "bond_order": 0.62, "charge": -0.58, "hydrogen_bonds_accepted": 0, "angle_from_the_leaving_atom": 115}, {"atoms": "Si2–F4", "group": "F", "length_ang": 1.648, "bond_order": 0.57, "charge": -0.62, "hydrogen_bonds_accepted": 0, "angle_from_the_leaving_atom": 100}, {"atoms": "Si2–O13", "group": "OH₂", "length_ang": 2.244, "bond_order": 0.24, "charge": -0.75, "hydrogen_bonds_accepted": 0, "angle_from_the_leaving_atom": 83}]}, {"point": "intermediate 1", "what": "an adduct", "molecules": "Si₂H₆O₃F₂ + H₂PO₄⁻ + 3 H₂O", "free_energy_at_25_C_kJ_per_mol": {"ωB97M-V": 14.9, "PBE0-D3(BJ)": 14.5, "r²SCAN-D4": 9.9, "LC-ωPBE-D3(BJ)": 11.9, "ωB97M-V in C-PCM": 12.8}, "energy_without_thermal_terms_by_ωB97M-V_kJ_per_mol": -45.0, "centre": "Si2", "centre's_charge": 1.98, "centre's_neighbours": [{"atoms": "Si2–O5", "group": "O(Si), which leaves", "length_ang": 1.646, "bond_order": 0.7, "charge": -1.03, "hydrogen_bonds_accepted": 0}, {"atoms": "Si2–O1", "group": "OH", "length_ang": 1.679, "bond_order": 0.67, "charge": -0.86, "hydrogen_bonds_accepted": 2, "angle_from_the_leaving_atom": 123}, {"atoms": "Si2–F3", "group": "F", "length_ang": 1.631, "bond_order": 0.6, "charge": -0.6, "hydrogen_bonds_accepted": 0, "angle_from_the_leaving_atom": 121}, {"atoms": "Si2–F4", "group": "F", "length_ang": 1.698, "bond_order": 0.52, "charge": -0.63, "hydrogen_bonds_accepted": 0, "angle_from_the_leaving_atom": 93}, {"atoms": "Si2–O13", "group": "OH₂", "length_ang": 1.822, "bond_order": 0.46, "charge": -0.74, "hydrogen_bonds_accepted": 0, "angle_from_the_leaving_atom": 88}]}, {"point": "saddle 2", "what": "Between the two ends of its descents, H24 moves from O13 to O12.", "unstable_mode_per_cm": "616i", "that_mode_mostly_changes": ["O13–H24", "O12–H24"], "free_energy_at_25_C_kJ_per_mol": {"ωB97M-V": 15.3, "PBE0-D3(BJ)": 11.9, "r²SCAN-D4": 6.6, "LC-ωPBE-D3(BJ)": 11.4, "ωB97M-V in C-PCM": 11.7}, "energy_without_thermal_terms_by_ωB97M-V_kJ_per_mol": -39.1, "centre": "Si2", "centre's_charge": 1.97, "centre's_neighbours": [{"atoms": "Si2–O5", "group": "O(Si), which leaves", "length_ang": 1.671, "bond_order": 0.65, "charge": -1.01, "hydrogen_bonds_accepted": 1}, {"atoms": "Si2–O1", "group": "OH", "length_ang": 1.677, "bond_order": 0.69, "charge": -0.86, "hydrogen_bonds_accepted": 1, "angle_from_the_leaving_atom": 122}, {"atoms": "Si2–F3", "group": "F", "length_ang": 1.643, "bond_order": 0.59, "charge": -0.6, "hydrogen_bonds_accepted": 0, "angle_from_the_leaving_atom": 115}, {"atoms": "Si2–F4", "group": "F", "length_ang": 1.719, "bond_order": 0.5, "charge": -0.64, "hydrogen_bonds_accepted": 0, "angle_from_the_leaving_atom": 91}, {"atoms": "Si2–O13", "group": "OH", "length_ang": 1.761, "bond_order": 0.53, "charge": -0.81, "hydrogen_bonds_accepted": 1, "angle_from_the_leaving_atom": 93}], "other_changing_bonds": [{"atoms": "O12–H24", "length_ang": 1.175, "bond_order": 0.45}, {"atoms": "O13–H24", "length_ang": 1.239, "bond_order": 0.38}]}, {"point": "intermediate 2", "what": "an adduct", "molecules": "Si₂H₅O₃F₂⁻ + H₃PO₄ + 3 H₂O", "free_energy_at_25_C_kJ_per_mol": {"ωB97M-V": 7.6, "PBE0-D3(BJ)": 7.7, "r²SCAN-D4": 2.7, "LC-ωPBE-D3(BJ)": 6.2, "ωB97M-V in C-PCM": 8.8}, "energy_without_thermal_terms_by_ωB97M-V_kJ_per_mol": -56.2, "centre": "Si2", "centre's_charge": 1.94, "centre's_neighbours": [{"atoms": "Si2–O5", "group": "O(Si), which leaves", "length_ang": 1.679, "bond_order": 0.64, "charge": -1.01, "hydrogen_bonds_accepted": 1}, {"atoms": "Si2–O1", "group": "OH", "length_ang": 1.668, "bond_order": 0.73, "charge": -0.92, "hydrogen_bonds_accepted": 0, "angle_from_the_leaving_atom": 120}, {"atoms": "Si2–F3", "group": "F", "length_ang": 1.78, "bond_order": 0.43, "charge": -0.62, "hydrogen_bonds_accepted": 1, "angle_from_the_leaving_atom": 89}, {"atoms": "Si2–F4", "group": "F", "length_ang": 1.689, "bond_order": 0.5, "charge": -0.65, "hydrogen_bonds_accepted": 0, "angle_from_the_leaving_atom": 92}, {"atoms": "Si2–O13", "group": "OH", "length_ang": 1.674, "bond_order": 0.69, "charge": -0.88, "hydrogen_bonds_accepted": 1, "angle_from_the_leaving_atom": 117}]}, {"point": "saddle 3", "what": "Between the two ends of its descents, H23 moves from O11 to O5.", "unstable_mode_per_cm": "533i", "that_mode_mostly_changes": ["O11–H23", "O5–H23"], "free_energy_at_25_C_kJ_per_mol": {"ωB97M-V": 30.3, "PBE0-D3(BJ)": 27.4, "r²SCAN-D4": 21.5, "LC-ωPBE-D3(BJ)": 26.9, "ωB97M-V in C-PCM": 27.8}, "energy_without_thermal_terms_by_ωB97M-V_kJ_per_mol": -25.0, "note": "By ωB97M-V, with the thermal terms, it lies under a neighbouring minimum, and so is no barrier from that side.", "centre": "Si2", "centre's_charge": 1.96, "centre's_neighbours": [{"atoms": "Si2–O5", "group": "OH(Si), which leaves", "length_ang": 1.873, "bond_order": 0.42, "charge": -0.91, "hydrogen_bonds_accepted": 0}, {"atoms": "Si2–O1", "group": "OH", "length_ang": 1.663, "bond_order": 0.71, "charge": -0.89, "hydrogen_bonds_accepted": 1, "angle_from_the_leaving_atom": 90}, {"atoms": "Si2–F3", "group": "F", "length_ang": 1.678, "bond_order": 0.53, "charge": -0.64, "hydrogen_bonds_accepted": 0, "angle_from_the_leaving_atom": 176}, {"atoms": "Si2–F4", "group": "F", "length_ang": 1.643, "bond_order": 0.58, "charge": -0.59, "hydrogen_bonds_accepted": 0, "angle_from_the_leaving_atom": 86}, {"atoms": "Si2–O15", "group": "OH", "length_ang": 1.654, "bond_order": 0.72, "charge": -0.9, "hydrogen_bonds_accepted": 1, "angle_from_the_leaving_atom": 91}], "other_changing_bonds": [{"atoms": "O5–H23", "length_ang": 1.183, "bond_order": 0.43}, {"atoms": "O11–H23", "length_ang": 1.223, "bond_order": 0.4}]}, {"point": "intermediate 3", "what": "an adduct", "molecules": "Si₂H₆O₃F₂ + H₂PO₄⁻ + 3 H₂O", "free_energy_at_25_C_kJ_per_mol": {"ωB97M-V": 31.8, "PBE0-D3(BJ)": 30.8, "r²SCAN-D4": 26.4, "LC-ωPBE-D3(BJ)": 29.3, "ωB97M-V in C-PCM": 27.9}, "energy_without_thermal_terms_by_ωB97M-V_kJ_per_mol": -29.3, "centre": "Si2", "centre's_charge": 1.97, "centre's_neighbours": [{"atoms": "Si2–O5", "group": "OH(Si), which leaves", "length_ang": 2.01, "bond_order": 0.33, "charge": -0.86, "hydrogen_bonds_accepted": 0}, {"atoms": "Si2–O1", "group": "OH", "length_ang": 1.633, "bond_order": 0.78, "charge": -0.93, "hydrogen_bonds_accepted": 0, "angle_from_the_leaving_atom": 89}, {"atoms": "Si2–F3", "group": "F", "length_ang": 1.665, "bond_order": 0.54, "charge": -0.64, "hydrogen_bonds_accepted": 0, "angle_from_the_leaving_atom": 175}, {"atoms": "Si2–F4", "group": "F", "length_ang": 1.635, "bond_order": 0.58, "charge": -0.59, "hydrogen_bonds_accepted": 0, "angle_from_the_leaving_atom": 82}, {"atoms": "Si2–O15", "group": "OH", "length_ang": 1.642, "bond_order": 0.74, "charge": -0.91, "hydrogen_bonds_accepted": 1, "angle_from_the_leaving_atom": 88}]}, {"point": "saddle 4", "what": "Between the two ends of its descents, Si2–O5 breaks.", "unstable_mode_per_cm": "121i", "that_mode_mostly_changes": ["Si2–O5"], "free_energy_at_25_C_kJ_per_mol": {"ωB97M-V": 35.7, "PBE0-D3(BJ)": 35.0, "r²SCAN-D4": 31.2, "LC-ωPBE-D3(BJ)": 36.5, "ωB97M-V in C-PCM": 33.4}, "energy_without_thermal_terms_by_ωB97M-V_kJ_per_mol": -26.4, "centre": "Si2", "centre's_charge": 1.98, "centre's_neighbours": [{"atoms": "Si2–O5", "group": "OH(Si), which leaves", "length_ang": 2.156, "bond_order": 0.26, "charge": -0.87, "hydrogen_bonds_accepted": 0}, {"atoms": "Si2–O1", "group": "OH", "length_ang": 1.636, "bond_order": 0.74, "charge": -0.89, "hydrogen_bonds_accepted": 1, "angle_from_the_leaving_atom": 86}, {"atoms": "Si2–F3", "group": "F", "length_ang": 1.648, "bond_order": 0.56, "charge": -0.62, "hydrogen_bonds_accepted": 0, "angle_from_the_leaving_atom": 173}, {"atoms": "Si2–F4", "group": "F", "length_ang": 1.625, "bond_order": 0.59, "charge": -0.58, "hydrogen_bonds_accepted": 0, "angle_from_the_leaving_atom": 79}, {"atoms": "Si2–O15", "group": "OH", "length_ang": 1.622, "bond_order": 0.79, "charge": -0.93, "hydrogen_bonds_accepted": 0, "angle_from_the_leaving_atom": 88}]}, {"point": "the products' complex", "molecules": "SiH₂O₂F₂ + H₂PO₄⁻ + SiH₄O + 3 H₂O", "free_energy_at_25_C_kJ_per_mol": {"ωB97M-V": 8.8, "PBE0-D3(BJ)": -0.2, "r²SCAN-D4": -3.2, "LC-ωPBE-D3(BJ)": 6.6, "ωB97M-V in C-PCM": 2.0}, "energy_without_thermal_terms_by_ωB97M-V_kJ_per_mol": -47.9, "centre": "Si2", "centre's_charge": 2.04, "centre's_neighbours": [{"atoms": "Si2–O5", "group": "OH(Si), which leaves", "length_ang": 4.202, "bond_order": 0, "charge": -0.91, "hydrogen_bonds_accepted": 1}, {"atoms": "Si2–O1", "group": "OH", "length_ang": 1.6, "bond_order": 0.83, "charge": -0.94, "hydrogen_bonds_accepted": 0}, {"atoms": "Si2–F3", "group": "F", "length_ang": 1.605, "bond_order": 0.63, "charge": -0.59, "hydrogen_bonds_accepted": 0}, {"atoms": "Si2–F4", "group": "F", "length_ang": 1.604, "bond_order": 0.63, "charge": -0.58, "hydrogen_bonds_accepted": 0}, {"atoms": "Si2–O15", "group": "OH", "length_ang": 1.604, "bond_order": 0.81, "charge": -0.93, "hydrogen_bonds_accepted": 1}]}], "barrier": {"at_25_C_kJ_per_mol": {"ωB97M-V": 35.7, "PBE0-D3(BJ)": 35.0, "r²SCAN-D4": 34.3, "LC-ωPBE-D3(BJ)": 38.6, "ωB97M-V in C-PCM": 36.4}, "range_over_the_methods_kJ_per_mol": 4.3, "that_range_as_percent_of_ωB97M-V's_barrier": 12, "by_ωB97M-V_it_runs": "from the separate reactants to saddle 4", "its_parts_by_ωB97M-V_kJ_per_mol": {"energy_in_a_vacuum": -95.7, "the_continuum": 69.3, "zero_point_energy": 6.1, "thermal_enthalpy": -2.1, "minus_T_times_entropy": 58.0}, "the_same_rise_by_the_structures'_B3LYP-D4_kJ_per_mol": 32.5}, "rates": [{"celsius": 25, "barrier_by_ωB97M-V_kJ_per_mol": 35.7, "log10_of_the_rate_per_second_with_1_mol_per_L_of_etchant": {"ωB97M-V": 6.5, "PBE0-D3(BJ)": 6.7, "r²SCAN-D4": 6.8, "LC-ωPBE-D3(BJ)": 6.0, "ωB97M-V in C-PCM": 6.4}, "log10_of_the_dilute_rate_constant_from_the_separate_reactants_by_ωB97M-V_L_per_mol_s": 6.5}, {"celsius": 80, "barrier_by_ωB97M-V_kJ_per_mol": 46.5, "log10_of_the_rate_per_second_with_1_mol_per_L_of_etchant": {"ωB97M-V": 6.0, "PBE0-D3(BJ)": 6.1, "r²SCAN-D4": 6.6, "LC-ωPBE-D3(BJ)": 5.9, "ωB97M-V in C-PCM": 6.3}}, {"celsius": 160, "barrier_by_ωB97M-V_kJ_per_mol": 62.3, "log10_of_the_rate_per_second_with_1_mol_per_L_of_etchant": {"ωB97M-V": 5.4, "PBE0-D3(BJ)": 5.5, "r²SCAN-D4": 6.0, "LC-ωPBE-D3(BJ)": 5.3, "ωB97M-V in C-PCM": 5.7}}], "another_path": {"mechanism": "associative: the centre takes a new group, and the bond breaks afterwards", "points": ["the reactants' complex", "saddle 1", "intermediate 1", "saddle 2", "intermediate 2", {"point": "saddle 5", "what": "Between the two ends of its descents, Si2–O5 breaks and H23 moves from O11 to O5.", "unstable_mode_per_cm": "148i", "that_mode_mostly_changes": ["Si2–O5"], "free_energy_at_25_C_kJ_per_mol": {"ωB97M-V": 37.8, "PBE0-D3(BJ)": 37.0, "r²SCAN-D4": 32.3, "LC-ωPBE-D3(BJ)": 39.0, "ωB97M-V in C-PCM": 39.4}, "energy_without_thermal_terms_by_ωB97M-V_kJ_per_mol": -24.6, "centre": "Si2", "centre's_charge": 2.0, "centre's_neighbours": [{"atoms": "Si2–O5", "group": "OH(Si), which leaves", "length_ang": 2.253, "bond_order": 0.22, "charge": -0.89, "hydrogen_bonds_accepted": 0}, {"atoms": "Si2–O1", "group": "OH", "length_ang": 1.626, "bond_order": 0.76, "charge": -0.89, "hydrogen_bonds_accepted": 1, "angle_from_the_leaving_atom": 86}, {"atoms": "Si2–F3", "group": "F", "length_ang": 1.632, "bond_order": 0.58, "charge": -0.61, "hydrogen_bonds_accepted": 0, "angle_from_the_leaving_atom": 176}, {"atoms": "Si2–F4", "group": "F", "length_ang": 1.612, "bond_order": 0.62, "charge": -0.57, "hydrogen_bonds_accepted": 0, "angle_from_the_leaving_atom": 79}, {"atoms": "Si2–O15", "group": "OH", "length_ang": 1.637, "bond_order": 0.74, "charge": -0.89, "hydrogen_bonds_accepted": 1, "angle_from_the_leaving_atom": 83}], "other_changing_bonds": [{"atoms": "O5–H23", "length_ang": 1.039, "bond_order": 0.62}, {"atoms": "O11–H23", "length_ang": 1.47, "bond_order": 0.21}]}, "the products' complex"], "barrier_at_25_C_kJ_per_mol": {"ωB97M-V": 37.8, "PBE0-D3(BJ)": 37.0, "r²SCAN-D4": 35.4, "LC-ωPBE-D3(BJ)": 41.1, "ωB97M-V in C-PCM": 42.4}}, "other_minima": [{"point": "intermediate 4", "what": "an adduct", "molecules": "Si₂H₆PO₆F₂⁻ + 4 H₂O", "free_energy_at_25_C_kJ_per_mol": {"ωB97M-V": 0.2, "PBE0-D3(BJ)": 1.6, "r²SCAN-D4": -3.0, "LC-ωPBE-D3(BJ)": -2.1, "ωB97M-V in C-PCM": -3.0}, "energy_without_thermal_terms_by_ωB97M-V_kJ_per_mol": -62.5, "centre": "Si2", "centre's_charge": 1.95, "centre's_neighbours": [{"atoms": "Si2–O5", "group": "O(Si), which leaves", "length_ang": 1.663, "bond_order": 0.68, "charge": -1.01, "hydrogen_bonds_accepted": 1}, {"atoms": "Si2–O1", "group": "OH", "length_ang": 1.658, "bond_order": 0.75, "charge": -0.91, "hydrogen_bonds_accepted": 0, "angle_from_the_leaving_atom": 125}, {"atoms": "Si2–F3", "group": "F", "length_ang": 1.757, "bond_order": 0.45, "charge": -0.61, "hydrogen_bonds_accepted": 1, "angle_from_the_leaving_atom": 90}, {"atoms": "Si2–F4", "group": "F", "length_ang": 1.705, "bond_order": 0.49, "charge": -0.62, "hydrogen_bonds_accepted": 1, "angle_from_the_leaving_atom": 90}, {"atoms": "Si2–O12", "group": "O(P)", "length_ang": 1.686, "bond_order": 0.61, "charge": -0.97, "hydrogen_bonds_accepted": 0, "angle_from_the_leaving_atom": 117}]}], "net_reaction": {"about": "That bond's reaction with the neutral reagent, between separate molecules in the continuum with no explicit water, each at 1 mol/L but for water, which is pure. Against eight measured equilibria, ωB97M-V's net reactions are 28 kJ/mol (109%) too favourable for the four in which HF replaces a borate's OH, and 6 (47%) off on average for the rest.", "smiles": "O + O[Si](F)(F)O[SiH3] >> O[SiH3] + O[Si](O)(F)F", "free_energy_at_25_C_kJ_per_mol": {"ωB97M-V": 1.2, "PBE0-D3(BJ)": 1.5, "r²SCAN-D4": 0.1, "LC-ωPBE-D3(BJ)": 3.1, "CCSD(T)": 3.9, "ωB97M-V in C-PCM": 1.9}, "energy_without_thermal_terms_by_ωB97M-V_kJ_per_mol": 16.8}, "other_saddles_or_held_points": {"about": "These are the structures' own B3LYP-D4 energies, with no thermal terms, above the reactants' complex. None is on the paths above.", "list": [{"between": ["the reactants' complex", "intermediate 4"], "is_a_saddle": true, "energy_kJ_per_mol": 29.0, "changing_bonds_ang": ["Si–O 2.24"]}]}, "starts_in_the_search": 9549, "series": ["Si–OSiH₃, with OH or F on the centre, in which what changes is the number of F groups on the centre", "Si(OH)F₂–OSiH₃ with each etchant"], "structures_ang": {"the separate cluster": ["O -1.799 0.250 1.042", "Si -0.204 0.268 1.256", "F 0.288 1.692 1.790", "F 0.234 -0.749 2.408", "O 0.548 -0.094 -0.092", "Si 0.784 -0.392 -1.704", "H -2.414 0.453 1.764", "H -0.520 -0.711 -2.328", "H 1.712 -1.537 -1.819", "H 1.371 0.819 -2.318"], "the reactants' complex": ["O -1.821 0.676 -1.042", "Si -0.891 0.194 -2.249", "F -0.477 -1.347 -2.071", "F -1.763 0.219 -3.590", "O 0.425 1.049 -2.529", "Si 1.725 1.992 -2.135", "O -1.712 -2.869 1.103", "O -1.263 -0.189 1.251", "P 0.077 0.325 1.774", "O 0.640 -0.422 2.943", "O 1.104 0.378 0.554", "O -0.063 1.861 2.155", "O 1.844 -2.018 -0.239", "O 0.888 -3.081 2.097", "O -1.390 3.179 0.264", "H -1.635 0.304 -0.088", "H 2.098 2.725 -3.367", "H 2.849 1.133 -1.709", "H 1.354 2.955 -1.077", "H -2.427 -3.088 1.718", "H -0.775 3.732 -0.242", "H 0.877 -2.190 2.519", "H 1.543 -2.520 0.563", "H 1.411 -0.529 0.234", "H -0.554 2.404 1.465", "H -0.044 -3.185 1.796", "H -1.605 -1.886 1.170", "H -1.609 2.434 -0.335", "H 1.198 -2.235 -0.930"], "saddle 1": ["O 1.097 -1.943 0.703", "Si 0.467 -2.347 -0.740", "F 1.452 -2.950 -1.863", "F -0.152 -3.801 -0.272", "O -0.879 -1.657 -1.324", "Si -2.510 -1.542 -1.111", "O -0.302 -1.585 3.086", "O 0.884 2.919 1.476", "P 0.631 1.441 1.504", "O 0.236 1.022 2.985", "O -0.704 1.063 0.704", "O 1.771 0.570 0.999", "O 1.415 -0.449 -1.468", "O 0.848 3.868 -1.090", "O -0.386 1.601 -1.907", "H 1.424 -1.007 0.859", "H -2.944 -0.222 -1.620", "H -2.846 -1.669 0.326", "H -3.185 -2.616 -1.877", "H 0.128 -2.062 3.813", "H 0.151 -1.895 2.270", "H 0.048 0.039 3.087", "H -0.649 1.229 -0.279", "H 1.721 0.061 -0.678", "H 0.726 0.146 -1.842", "H 0.914 3.580 -0.142", "H 1.765 3.963 -1.389", "H 0.056 2.480 -1.766", "H -1.175 1.764 -2.445"], "intermediate 1": ["O -1.030 -1.192 0.411", "Si 0.040 -1.828 -0.716", "F 1.285 -2.696 -0.117", "F -0.892 -3.239 -0.877", "O -0.046 -1.484 -2.323", "Si -0.771 -2.139 -3.653", "O -0.570 -1.571 3.325", "O 0.524 3.055 2.337", "P 0.302 1.577 2.250", "O -0.117 1.057 3.704", "O -0.985 1.342 1.324", "O 1.435 0.716 1.733", "O 1.082 -0.345 -0.524", "O 0.903 3.944 -0.227", "O 0.502 1.799 -1.868", "H -1.854 -1.694 0.511", "H -0.250 -3.501 -3.922", "H -0.448 -1.255 -4.797", "H -2.243 -2.197 -3.478", "H 0.214 -2.114 3.501", "H -0.642 -1.545 2.351", "H -0.273 0.069 3.697", "H -1.071 0.411 0.984", "H 1.263 0.033 0.422", "H 0.828 0.462 -1.086", "H 1.819 4.254 -0.300", "H 0.797 3.676 0.722", "H -0.435 1.824 -2.116", "H 0.634 2.580 -1.267"], "saddle 2": ["O 0.359 -1.422 2.058", "Si -0.102 -1.871 0.509", "F 0.628 -3.078 -0.333", "F -1.171 -3.042 1.173", "O -1.363 -1.117 -0.288", "Si -2.929 -1.598 -0.560", "O 1.119 -0.376 -2.822", "O 2.251 3.088 2.582", "P 1.411 1.994 2.033", "O 1.334 0.811 3.093", "O -0.075 2.487 1.804", "O 1.914 1.379 0.702", "O 1.090 -0.734 -0.114", "O -1.231 1.689 -0.368", "O 1.032 2.280 -1.857", "H -0.115 -1.896 2.758", "H -2.969 -2.933 -1.200", "H -3.509 -0.594 -1.481", "H -3.715 -1.615 0.696", "H 1.866 -0.735 -3.326", "H 0.325 -0.693 -3.280", "H 0.957 -0.040 2.721", "H -0.546 2.138 0.966", "H 1.485 0.345 0.348", "H 1.117 -0.661 -1.098", "H -0.528 1.937 -1.016", "H -1.238 0.707 -0.376", "H 1.115 1.419 -2.318", "H 1.489 2.130 -1.004"], "intermediate 2": ["O 2.206 -1.703 2.497", "Si 1.483 -0.881 1.239", "F -0.099 -1.454 1.816", "F 3.000 -0.340 0.727", "O 1.210 -1.650 -0.227", "Si 0.213 -2.890 -0.680", "O -2.662 -0.834 1.343", "O -0.917 3.153 -0.997", "P -1.928 1.957 -0.878", "O -1.732 1.450 0.607", "O -1.466 0.801 -1.839", "O -3.312 2.376 -1.194", "O 0.965 0.706 1.365", "O 1.061 0.375 -2.183", "O 1.557 2.527 -0.484", "H 1.580 -2.173 3.066", "H -1.199 -2.449 -0.770", "H 0.663 -3.324 -2.024", "H 0.320 -4.027 0.265", "H -2.985 -1.362 0.596", "H -1.767 -1.192 1.539", "H -2.190 0.570 0.847", "H -0.464 0.626 -1.946", "H 1.478 1.899 0.286", "H 0.002 0.854 1.381", "H 1.274 -0.354 -1.562", "H 1.451 1.173 -1.766", "H 0.057 2.959 -0.786", "H 2.203 3.206 -0.238"], "saddle 3": ["O -1.392 -0.260 1.456", "Si -0.011 0.563 1.880", "F 0.076 -0.276 3.330", "F -0.132 1.986 2.693", "O -0.151 1.599 0.326", "Si -0.245 3.264 0.191", "O -0.726 -2.780 0.385", "O -2.456 -0.056 -1.204", "P -1.302 -0.444 -2.267", "O -1.010 -1.977 -2.050", "O -0.122 0.395 -1.757", "O -1.709 -0.215 -3.675", "O 1.884 -2.685 1.258", "O 2.540 0.476 -1.060", "O 1.491 0.036 1.430", "H -1.830 -0.009 0.621", "H -1.474 3.772 0.840", "H -0.293 3.543 -1.262", "H 0.951 3.901 0.786", "H 0.227 -2.856 0.640", "H -1.039 -1.994 0.884", "H 1.830 -1.705 1.370", "H -0.160 1.001 -0.695", "H 1.700 0.312 -1.539", "H -0.856 -2.286 -1.085", "H -3.306 -0.508 -1.343", "H 3.107 -0.280 -1.273", "H 1.854 0.302 0.550", "H 2.553 -2.821 0.570"], "intermediate 3": ["O -1.200 -0.699 2.009", "Si 0.417 -0.515 2.133", "F 0.584 -1.763 3.222", "F 0.998 0.590 3.189", "O 0.294 1.094 0.935", "Si 0.609 2.699 1.327", "O 0.456 -3.195 -0.456", "O -1.260 -1.682 -1.727", "P -0.649 -0.330 -2.292", "O -1.659 0.030 -3.486", "O 0.749 -0.542 -2.790", "O -0.844 0.799 -1.299", "O -2.888 0.804 0.485", "O 2.674 0.018 -1.003", "O 1.480 -1.163 1.063", "H -1.758 -0.080 1.477", "H 2.036 2.851 1.680", "H -0.256 3.124 2.447", "H 0.294 3.480 0.110", "H 0.877 -2.547 0.160", "H 0.015 -3.843 0.114", "H -2.260 0.870 -0.275", "H -0.122 0.929 0.002", "H 1.994 -0.138 -1.712", "H -1.627 -0.593 -4.231", "H -0.604 -2.280 -1.241", "H 2.783 0.980 -0.962", "H 1.875 -0.614 0.329", "H -3.009 1.715 0.791"], "saddle 4": ["O -1.284 -0.414 1.392", "Si -0.065 0.318 2.201", "F -0.216 -0.588 3.570", "F -0.380 1.718 2.964", "O 0.010 1.704 0.550", "Si -0.135 3.367 0.659", "O -0.782 -3.132 1.025", "O -1.970 -0.037 -1.238", "P -0.901 0.072 -2.462", "O -0.501 -1.423 -2.803", "O 0.264 0.801 -1.821", "O -1.543 0.674 -3.662", "O 0.956 -2.672 -1.050", "O 2.384 -0.304 -0.616", "O 1.491 -0.029 1.901", "H -1.508 -0.165 0.467", "H -1.474 3.735 1.172", "H 0.039 3.900 -0.712", "H 0.917 3.905 1.548", "H -0.396 -3.489 1.839", "H -1.034 -2.207 1.246", "H 0.397 -2.853 -0.254", "H 0.105 1.328 -0.395", "H 1.703 0.130 -1.191", "H 0.050 -1.912 -2.099", "H -2.815 -0.452 -1.478", "H 3.250 -0.024 -0.947", "H 1.853 0.016 0.980", "H 1.585 -1.966 -0.788"], "the products' complex": ["O -1.502 0.780 1.752", "Si -0.445 -0.063 2.609", "F -1.156 -1.324 3.303", "F -0.017 0.838 3.864", "O 0.340 2.724 -0.436", "Si 0.068 3.788 0.804", "O 1.785 -2.897 -1.784", "O -1.621 -1.757 -0.850", "P -1.118 -0.472 -1.627", "O -2.102 -0.403 -2.891", "O 0.314 -0.634 -2.065", "O -1.434 0.777 -0.832", "O 0.220 -3.038 0.467", "O 1.966 0.466 -0.179", "O 0.841 -0.642 1.846", "H -1.523 0.725 0.744", "H 0.826 5.021 0.487", "H 0.560 3.243 2.094", "H -1.378 4.100 0.926", "H 1.557 -3.551 -2.462", "H 1.243 -2.097 -1.999", "H 0.874 -3.126 -0.267", "H -0.344 2.024 -0.634", "H 1.471 0.018 -0.909", "H -1.989 -1.134 -3.522", "H -0.912 -2.265 -0.322", "H 1.608 1.380 -0.213", "H 1.299 -0.161 1.064", "H 0.570 -2.318 1.031"], "saddle 5": ["O -0.508 0.009 1.406", "Si 0.988 0.323 1.960", "F 1.028 -0.807 3.137", "F 1.152 1.604 2.925", "O 1.019 1.985 0.439", "Si 0.651 3.576 0.763", "O -1.102 -2.647 0.850", "O -1.326 0.351 -1.148", "P -0.312 0.370 -2.404", "O 0.146 -1.147 -2.585", "O 0.851 1.224 -1.946", "O -1.015 0.772 -3.658", "O 1.299 -2.381 -0.556", "O -2.940 -1.719 -0.973", "O 2.306 -0.191 1.135", "H -0.774 0.296 0.496", "H -0.597 3.661 1.557", "H 0.466 4.272 -0.533", "H 1.761 4.202 1.517", "H -1.291 -3.248 1.586", "H -0.963 -1.759 1.251", "H 0.509 -2.638 -0.030", "H 0.947 1.672 -0.549", "H -2.955 -2.258 -1.779", "H 0.616 -1.565 -1.798", "H -1.997 -0.402 -1.167", "H -2.367 -2.213 -0.339", "H 2.637 0.395 0.437", "H 1.771 -1.738 0.007"], "intermediate 4": ["O 2.510 -1.225 1.711", "Si 1.302 -0.754 0.677", "F 0.802 -2.429 0.504", "F 1.807 0.863 0.865", "O 1.464 -0.628 -0.973", "Si 1.302 -1.714 -2.212", "O -0.085 1.675 -1.767", "O -1.786 0.194 -0.569", "P -1.670 0.067 0.990", "O -2.048 1.289 1.747", "O -2.616 -1.126 1.361", "O -0.212 -0.381 1.318", "O 0.156 4.049 -0.473", "O -1.734 -3.355 0.365", "O 0.234 2.867 1.986", "H 2.547 -2.180 1.864", "H 1.603 -0.967 -3.456", "H -0.079 -2.246 -2.290", "H 2.263 -2.833 -2.070", "H 0.019 2.559 -1.325", "H 0.721 1.168 -1.554", "H -1.140 0.842 -1.044", "H -2.340 -2.022 0.961", "H 0.150 3.712 0.460", "H -0.647 4.586 -0.555", "H -0.781 -3.114 0.346", "H -1.987 -3.459 -0.565", "H 0.871 2.179 1.707", "H -0.625 2.385 1.990"]}, "run_times": ["search by a learned potential (OrbMol-v2) plus a model of solvation (29 atoms): 1,042 s on 32 vCPUs (AMD EPYC).", "convergence of saddles, with the descents to their ends, by B3LYP-D4 in C-PCM water, in PySCF, 6 runs (29 atoms): 585 to 1,118 s each on 16 vCPUs (AMD EPYC, Intel Xeon).", "relaxation of the lowest candidates by B3LYP-D4 in C-PCM water, in PySCF, 8 runs (29 atoms): 53 to 742 s each on 16 vCPUs (AMD EPYC).", "vibrations by B3LYP-D4 in C-PCM water, in PySCF, 11 runs (29 atoms): 611 to 1,425 s each on 32 vCPUs (AMD EPYC, Intel Xeon).", "search by a learned potential (OrbMol-v2) plus a model of solvation, 4 runs (3 to 10 atoms): 10 to 237 s each on 4 vCPUs (AMD EPYC, Intel Xeon).", "relaxation of the lowest candidates by B3LYP-D4 in C-PCM water, in PySCF, 4 runs (3 to 10 atoms): 17 to 294 s each on 4 vCPUs (AMD EPYC).", "vibrations by B3LYP-D4 in C-PCM water, in PySCF, 4 runs (3 to 10 atoms): 7 to 150 s each on 4 vCPUs (AMD EPYC, Intel Xeon).", "search by a learned potential (OrbMol-v2) plus a model of solvation (19 atoms): 856 s on 16 vCPUs (AMD EPYC).", "relaxation of the lowest candidates by B3LYP-D4 in C-PCM water, in PySCF (19 atoms): 188 s on 8 vCPUs (AMD EPYC).", "vibrations by B3LYP-D4 in C-PCM water, in PySCF (19 atoms): 264 s on 16 vCPUs (AMD EPYC).", "def2-TZVPD single points in PySCF, in four functionals in SMD water, and in ωB97M-V also in C-PCM and a vacuum, 11 runs (29 atoms): 875 to 1,056 s each on 8 vCPUs (AMD EPYC, Intel Xeon).", "def2-TZVPD single points in PySCF, in four functionals in SMD water, and in ωB97M-V also in C-PCM and a vacuum, 5 runs (3 to 19 atoms): 18 to 377 s each on 4 vCPUs (AMD EPYC, Intel Xeon)."]}